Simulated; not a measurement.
{"formula": "Rb6Si10O23", "space_group": "Amm2", "property": "spin–orbit splittings at the band edges", "method": {"name": "r²SCAN with spin–orbit coupling", "program": "dft", "known_error": "In our tests on 11 semiconductors with no atom heavier than tellurium, r²SCAN's split-off energies were typically 5% under the measured ones (in Carrier and Wei, arXiv:cond-mat/0403409), while its gaps are usually too narrow, and its spin splittings have had only one test against measurement (Sakano et al., arXiv:1205.3005)."}, "notes": ["The bands, and so the gap, were made self-consistent with spin–orbit coupling, with no atom moved.", "Coordinates of k are in the reciprocal axes of the conventional cell.", "The remaining notes are on the crystal's structure and ground state.", "The gap in r²SCAN is typically 20 to 30% too narrow, by our tests."], "values": {"r²SCAN_gap_without_the_coupling_eV": 5.02, "r²SCAN_gap_with_the_coupling_eV": 5.02, "valence_top_at": "near k = (0.5, 0.67, 0)", "conduction_bottom_at": "Γ", "valence_spin_splitting_meV": 2, "valence_spin_splitting_coefficient_α_eV_Å": "under 0.05", "conduction_spin_splitting_meV": 0, "conduction_spin_splitting_coefficient_α_eV_Å": "under 0.05"}, "structure": {"cell": {"a": 8.122, "b": 16.454, "c": 9.348}, "sites": [["Rb", "2a", 0, 0, 0.0034], ["Rb", "2b", 0.5, 0, 0], ["Rb", "4d", 0, 0.121, 0.6343], ["Rb", "4e", 0.5, 0.1195, 0.6353], ["Si", "4c", 0.2001, 0, 0.3566], ["Si", "8f", 0.1898, 0.204, 0.9429], ["Si", "8f", 0.3117, 0.1697, 0.238], ["O", "2a", 0, 0, 0.3388], ["O", "4c", 0.2589, 0, 0.5161], ["O", "4d", 0, 0.2304, 0.9049], ["O", "4e", 0.5, 0.1743, 0.1809], ["O", "8f", 0.1993, 0.2138, 0.119], ["O", "8f", 0.2434, 0.1196, 0.8805], ["O", "8f", 0.2625, 0.0758, 0.2554], ["O", "8f", 0.2981, 0.2165, 0.3891]], "relaxed_in": "r²SCAN", "starting_structure": "a calculated one from the Materials Project"}, "ground_state": {"method": "r²SCAN", "program": "dft", "energy_above_hull_meV_per_atom": 7, "magnetic_order": "none"}, "notes_on_the_results": {"notes": ["Without the coupling, neither edge is a threefold level that lies clear of the other bands, so no split-off energy is given.", "Spins at the valence edge: the band's two branches lie 1.9 meV apart. The edge lies 0.127 Å⁻¹ from the zone-boundary point k = (0.5, 1, 0), where time reversal makes them meet, and 1.0 meV higher than the band there. Near that point they have no splitting that is linear in k, or one with a coefficient under 0.05 eV Å. The fit gives about 0.008, which is too small to be resolved here.", "Spins at the conduction edge: the band's two branches lie within 1 meV of each other. Near Γ they have no splitting that is linear in k, or one with a coefficient under 0.05 eV Å.", "The remaining notes are on the crystal's structure and ground state.", "Another structure of this formula, a measured one (COD 1528018) in space group Amm2 too but with its atoms arranged differently, lies 6 meV per atom below the crystal."]}, "run_times": {"this_property": ["r²SCAN+SOC single point with band energies (39 atoms, 16 k-points, with a search for the band edges over many further k-points): 2.5 min on 16 vCPUs (AMD EPYC)."]}}